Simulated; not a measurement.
{"formula": "LiBa2B5O10", "space_group": "P2_1/m", "property": "dielectric response", "method": {"name": "r²SCAN perturbation theory, at 0 K", "program": "dft", "known_error": "In our tests against measurements, in r²SCAN, electronic permittivities of main-group and closed-shell compounds were typically 4% too high (65 crystals), and static ones under 20 were 4% off (85, mostly measured at room temperature)."}, "notes": ["The indices and the reflectance, at normal incidence, hold well below the gap and above the vibrations, and the polarisability is by Clausius and Mossotti's relation. A single permittivity is a mean over directions, and the single index and the reflectance follow from the mean electronic permittivity. The principal indices are listed lowest first, and the birefringence is their spread.", "Tensors have x along a and y in the plane of a and b, and a Born tensor is that of the atom at its site's listed position, with a row for each direction of the field. An element's sites are numbered in the structure's order.", "The listed frequencies are harmonic, at Γ and transverse, with each degenerate set given once. Stability away from Γ wasn't calculated.", "The remaining notes are on the crystal's structure and ground state.", "The gap in r²SCAN is typically 20 to 30% too narrow, by our tests."], "structure": {"cell": {"a": 4.416, "b": 14.581, "c": 6.719, "beta": 104.31}, "sites": [["Li", "2e", 0.0125, 0.25, 0.0229], ["Ba", "4f", 0.3338, 0.5885, 0.6966], ["B", "2e", 0.2334, 0.25, 0.4974], ["B", "4f", 0.0484, 0.5796, 0.1779], ["B", "4f", 0.44, 0.1637, 0.8239], ["O", "2e", 0.0529, 0.25, 0.3053], ["O", "2e", 0.3775, 0.25, 0.9167], ["O", "4f", 0.1715, 0.5131, 0.3096], ["O", "4f", 0.2201, 0.6454, 0.1052], ["O", "4f", 0.2779, 0.0868, 0.8973], ["O", "4f", 0.3319, 0.1678, 0.5974]], "relaxed_in": "r²SCAN", "starting_structure": "a calculated one from the Materials Project"}, "values": {"static_permittivity": 8.29, "electronic_permittivity": 2.81, "ionic_permittivity": 5.48, "refractive_index": 1.68, "principal_refractive_indices": [1.655, 1.68, 1.69], "birefringence": 0.035, "reflectance_below_the_gap": 0.064, "electronic_polarisability_Å3_per_formula_unit": 18.8, "static_permittivity_tensor": [[8.89, 0, 0.57], [0, 8.33, 0], [0.57, 0, 7.66]], "electronic_permittivity_tensor": [[2.81, 0, 0.06], [0, 2.82, 0], [0.06, 0, 2.78]], "born_charges_e": [{"site": "Li", "mean": 1.05, "tensor": [[1.0, 0, -0.03], [0, 1.03, 0], [-0.04, 0, 1.11]]}, {"site": "Ba", "mean": 2.68, "tensor": [[2.77, -0.1, 0], [-0.06, 2.55, 0], [0.02, 0.07, 2.71]]}, {"site": "B1", "mean": 1.93, "tensor": [[0.72, 0, 0.81], [0, 2.57, 0], [0.78, 0, 2.51]]}, {"site": "B2", "mean": 2.06, "tensor": [[2.65, 0.33, 0.24], [0.06, 2.03, -1.0], [0.3, -0.91, 1.49]]}, {"site": "B3", "mean": 2.45, "tensor": [[2.49, 0.24, 0.13], [-0.22, 2.63, -0.25], [0.04, -0.09, 2.22]]}, {"site": "O1", "mean": -1.75, "tensor": [[-1.4, 0, -0.39], [0, -1.65, 0], [-0.39, 0, -2.2]]}, {"site": "O2", "mean": -1.72, "tensor": [[-1.25, 0, 0.13], [0, -2.51, 0], [0.18, 0, -1.39]]}, {"site": "O3", "mean": -1.81, "tensor": [[-1.83, 0.1, -0.14], [0.18, -1.91, 0.45], [-0.2, 0.35, -1.7]]}, {"site": "O4", "mean": -1.7, "tensor": [[-2.27, -0.64, 0.04], [-0.66, -1.57, 0.23], [0, 0.23, -1.24]]}, {"site": "O5", "mean": -1.78, "tensor": [[-2.29, -0.5, -0.32], [-0.42, -1.66, 0.04], [-0.26, 0.04, -1.39]]}, {"site": "O6", "mean": -1.65, "tensor": [[-1.05, 0.17, -0.21], [0.23, -1.8, 0.47], [-0.17, 0.41, -2.1]]}], "infrared_active_frequencies_cm-1": [48, 64, 84, 108, 121, 131, 131, 154, 157, 188, 196, 239, 254, 284, 294, 316, 319, 384, 392, 411, 436, 468, 481, 485, 520, 564, 577, 623, 642, 684, 702, 713, 733, 742, 761, 779, 892, 896, 925, 930, 973, 979, 1016, 1064, 1087, 1190, 1210, 1268, 1407, 1413, 1455], "permittivity_that_each_adds": [0.04, 0.0, 0.47, 0.98, 1.18, 1.01, 0.11, 0.0, 0.0, 0.15, 0.03, 0.12, 0.05, 0.03, 0.0, 0.1, 0.01, 0.02, 0.05, 0.02, 0.04, 0.05, 0.02, 0.01, 0.02, 0.03, 0.0, 0.0, 0.03, 0.01, 0.01, 0.03, 0.0, 0.0, 0.0, 0.06, 0.01, 0.12, 0.18, 0.0, 0.01, 0.1, 0.04, 0.06, 0.01, 0.01, 0.08, 0.08, 0.04, 0.03, 0.03], "other_optical_frequencies_cm-1": [71, 75, 79, 86, 92, 93, 102, 126, 129, 135, 148, 164, 189, 191, 213, 219, 267, 299, 313, 322, 385, 389, 413, 434, 476, 478, 485, 520, 565, 574, 619, 639, 697, 702, 711, 735, 748, 767, 799, 892, 895, 924, 929, 974, 999, 1050, 1059, 1087, 1196, 1211, 1324, 1406, 1414, 1423], "highest_polar_longitudinal_frequency_cm-1": 1499}, "ground_state": {"method": "r²SCAN", "program": "dft", "energy_above_hull_meV_per_atom": 0, "magnetic_order": "none"}, "notes_on_the_results": {"notes": ["Of the 5.48 that the ions add to the mean permittivity, 1.18 comes from the vibration at 121 cm⁻¹ (kinetic energy 47% O, 39% Ba and 13% B), 1.01 from that at 131 cm⁻¹ (48% Ba, 40% O and 10% B) and 0.98 from that at 108 cm⁻¹ (49% Ba, 39% O and 11% B). The lowest vibration that adds 0.1 or more is at 84 cm⁻¹ (67% Ba and 27% O), and adds 0.47. The polar vibrations' mean frequency, weighted by what each adds and taken over inverse squares, is 133 cm⁻¹. That leaves out those under 84 cm⁻¹, which together add only 0.04.", "The lowest optical vibration's kinetic energy is 75% Ba and 21% O, and the highest one's 71% B and 29% O.", "The structure's symmetry forbids piezoelectricity."]}, "run_times": {"this_property": ["r²SCAN DFPT Γ-point phonons, permittivity and Born charges with their ground state (36 atoms, 24 k-points, further k-points of its own for the field's response): 83 s on 16 vCPUs (AMD EPYC)."]}}